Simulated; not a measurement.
{"formula": "FeRh", "space_group": "Pm-3m", "property": "relaxed structure and formation energy", "method": {"name": "r²SCAN", "program": "dft", "known_error": "On magnetic metals in our tests, it missed measured formation enthalpies by 0.08 eV per atom and volumes by 2% on average."}, "notes": ["A learned potential took the relaxation's first steps, and DFT finished it. No distortion of lower symmetry was looked for, except any that an order of spins or orbitals brings, so the crystal may be unstable against one.", "The hull is built from a list of measured and predicted phases of these elements, in the same method. Most of those were relaxed by a learned potential and then loosely by DFT, which in a few left the potential's cell as it was.", "In our tests the cohesive energies of 22 transition metals missed by 0.4 eV per atom on average, and a compound carries its elements' errors in proportion.", "The states at the Fermi level are averaged over about 0.1 eV.", "The formation energy is relative to ferromagnetic bcc Fe and fcc Rh.", "r²SCAN puts the magnetic metals Cr, Fe and Co too low in energy beside many of their compounds, so one that has been made can seem unstable, most of all where that element is among its competing phases. In our tests, the formation energies of CoSb, Co₂P, Zr₂Co, HfCo₂, FeGe, FeSi and Cr₃Si lay about 0.1 to 0.2 eV per atom above measured ones, but those of Pt's alloys with Cr or Fe (CrPt₃, FePt, FePt₃ and Fe₃Pt) lay about as far below.", "The calculation leaves out spin–orbit coupling, which is strong on Rh, and can change or remove the moments, and with them the order and any gap.", "r²SCAN can give a metal moments that are too large, or that the real one lacks, and can choose the wrong order."], "structure": {"cell": {"a": 2.992}, "sites": [["Fe", "1a", 0, 0, 0], ["Rh", "1b", 0.5, 0.5, 0.5]], "relaxed_in": "r²SCAN", "before_relaxation": {"source": "a measured one from the Crystallography Open Database", "space_group": "Pm-3m", "cell": {"a": 2.993}, "sites": [["Fe", "1a", 0, 0, 0], ["Rh", "1b", 0.5, 0.5, 0.5]]}}, "values": {"formation_energy_eV_per_atom": -0.235, "energy_above_hull_meV_per_atom": 0, "cohesive_energy_eV_per_atom": 5.29, "band_gap_eV": 0.0, "states_at_fermi_level_per_eV_per_atom": 0.86, "unenhanced_sommerfeld_coefficient_mJ_per_K2_per_mol_of_atoms": 2.02, "density_g_per_cm3": 9.84, "volume_Å3_per_atom": 13.4, "magnetic_order": "ferromagnetic", "kind_of_order_is_decided_in_this_method": true, "net_moment_μB_per_formula_unit": 4.41, "dimensions_of_bonding": 3, "is_polar": false, "nearest_neighbours_Å": {"Fe–Rh": 2.59}, "neighbours": {"Fe": "8 Rh at 2.59 Å and 6 Fe at 2.99 Å", "Rh": "8 Fe at 2.59 Å and 6 Rh at 2.99 Å"}, "lowest_mixture_of_other_formulas": [{"formula": "Fe9Rh7", "space_group": "Pm-3m", "share_of_atoms": 0.857, "formation_energy_eV_per_atom": -0.226, "structure_is_by_analogy": true}, {"formula": "FeRh7", "space_group": "Fm-3m", "share_of_atoms": 0.143, "formation_energy_eV_per_atom": -0.065, "structure_is_from": "Alexandria"}], "energy_above_that_mixture_meV_per_atom": -33}, "measured": ["Measured at an unlisted temperature: a = 2.993 Å (Makhlouf et al., Journal of Magnetism and Magnetic Materials 135, 257, 1994; COD 1541194). The relaxed volume is 0.1% smaller.", "The measured magnetic order of its Fe atoms is antiferromagnetic, with nearest Fe neighbours antiparallel and (111) planes ferromagnetic, by neutron scattering (quoted by Lee et al., arXiv:1104.5258, 2011).", "The measured ordered moment of its Fe atoms is 3.3 μB, in the antiferromagnetic phase, by neutron diffraction (quoted by Wolloch et al., arXiv:1608.04268, 2016).", "The measured Curie temperature of its Fe atoms is 675 K, with antiferromagnetic order below about 370 K, by magnetometry, on a bulk sample (quoted by Eggert et al., RSC Advances, 2020).", "The measured isotropic Young's modulus is 170 GPa, in the antiferromagnetic phase (quoted by Cooke et al., Physical Review Letters, 2012). In a magnet, the spins and their domains can soften a measured modulus.", "A real order can be non-collinear, or repeat over a longer distance than any of the few arrangements that are calculated.", "An ordered moment that is measured by neutrons includes the orbital part, and in an antiferromagnet is lowered by zero-point fluctuations of the spins, while a calculated one is the spin within a sphere.", "Measured: saturation moment per atom 1.85 μB (CsCl-type, polycrystal, 52.0 at.% Rh; high-temperature ferromagnetic phase, extrapolated to 0 K, magnetization).", "Measured: volume 13.41 Å³/atom (diffraction)."], "notes_on_the_results": {"notes": ["Learned potentials relaxed some other structures of this formula and put them higher, and DFT didn't calculate them. The nearest is in space group R-3m, and is estimated to lie about 175 meV per atom higher.", "The relaxed crystal is itself among the listed phases, one from the Materials Project, and the Materials Project or the COD lists a sample in its space group."]}, "run_times": {"relaxation_and_ground_state": ["r²SCAN single point, 11 runs: from 2 s (2 atoms, 500 k-points, spin-polarised) to 33 s (8 atoms, 864 k-points, spin-polarised, light settings) on 4 vCPUs, summing to 1.7 min.", "r²SCAN relaxation, 4 runs (spin-polarised): from 12 s (2 atoms, 3,456 k-points, 4 steps) to 33 s (4 atoms, 648 k-points, 7 steps) on 4 vCPUs, summing to 92 s.", "r²SCAN relaxation (4 atoms, 16×16×16 k-mesh, spin-polarised, 3 steps): 9 s on 16 vCPUs (AMD EPYC).", "r²SCAN single point with band energies (2 atoms, 8,788 k-points, bands at 288 k-points, spin-polarised): 10 s on 4 vCPUs (AMD EPYC).", "Together these used 16 vCPU-minutes."]}}